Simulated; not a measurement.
{"formula": "HfIrSb", "space_group": "F-43m", "property": "dielectric response", "method": {"name": "r²SCAN perturbation theory, at 0 K", "program": "dft"}, "notes": ["In our tests on crystals that have gaps under 1.5 eV and no Pb or Bi, the electronic permittivity was up to 40% off.", "The indices and the reflectance, at normal incidence, hold well below the gap and above the vibrations, and the polarisability is by Clausius and Mossotti's relation.", "The listed frequencies are harmonic, at Γ and transverse, with each degenerate set given once. Stability away from Γ wasn't calculated.", "The static permittivity is for a cell that keeps its shape, so it leaves out any part from a piezoelectric strain.", "The values leave out spin–orbit coupling.", "The remaining notes are on the crystal's structure and ground state.", "The gap in r²SCAN is typically 20 to 30% too narrow, by our tests.", "With spin–orbit coupling a gap in r²SCAN is usually too narrow, so it needn't be nearer the real one than the gap without."], "caution": "Some of these results are doubtful; see the notes after them.", "values": {"static_permittivity": 20.1, "electronic_permittivity": 14.3, "ionic_permittivity": 5.78, "refractive_index": 3.78, "principal_refractive_indices": [3.781, 3.781, 3.781], "birefringence": 0.0, "reflectance_below_the_gap": 0.338, "electronic_polarisability_Å3_per_formula_unit": 12.2, "static_permittivity_tensor": [[20.1, 0, 0], [0, 20.1, 0], [0, 0, 20.1]], "electronic_permittivity_tensor": [[14.3, 0, 0], [0, 14.3, 0], [0, 0, 14.3]], "born_charges_e": [{"site": "Hf", "mean": 2.93}, {"site": "Ir", "mean": -5.03}, {"site": "Sb", "mean": 2.1}], "infrared_active_frequencies_cm-1": [163, 175], "permittivity_that_each_adds": [1.87, 3.91], "other_optical_frequencies_cm-1": [], "highest_polar_longitudinal_frequency_cm-1": 204}, "structure": {"cell": {"a": 6.299}, "sites": [["Hf", "4a", 0, 0, 0], ["Ir", "4c", 0.25, 0.25, 0.25], ["Sb", "4b", 0.5, 0.5, 0.5]], "relaxed_in": "r²SCAN", "starting_structure": "a calculated one from the Open Quantum Materials Database"}, "ground_state": {"method": "r²SCAN", "program": "dft", "energy_above_hull_meV_per_atom": 0, "magnetic_order": "none"}, "notes_on_the_results": {"notes": ["The k-mesh may be coarse for the vibrations. It wasn't refined further, since a small error in their forces would change the static permittivity by under 4%.", "The least direct gap is only 1.32 eV in r²SCAN, whose gaps are usually too narrow, so the electronic permittivity and the figures that grow with it may be too large. In our tests r²SCAN's ε∞ was 7% above measurement in GaAs, but 29% in Cu₂O, whose band edge has d states.", "Of the 5.78 that the ions add to the mean permittivity, 3.91 comes from the vibration at 175 cm⁻¹ (kinetic energy 57% Sb and 42% Ir) and 1.87 from that at 163 cm⁻¹ (64% Hf, 19% Ir and 18% Sb). The polar vibrations' mean frequency, weighted by what each adds and taken over inverse squares, is 171 cm⁻¹.", "The lowest optical vibration's kinetic energy is 64% Hf, 19% Ir and 18% Sb, and the highest one's 57% Sb and 42% Ir."], "on_the_method": {"known_error": "In our tests against measurements, in r²SCAN, electronic permittivities over 5, in transition metals' compounds, were typically 16% too high (12 crystals), and static ones from 20 to 40 were 16% off (20, mostly measured at room temperature)."}}, "run_times": {"this_property": ["r²SCAN DFPT Γ-point phonons, permittivity and Born charges with their ground state (3 atoms, 7×7×7 k-mesh, further k-points of its own for the field's response): 20 s on 4 vCPUs (AMD EPYC)."]}}